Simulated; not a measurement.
{"series": "Adsorption of CO on layered materials, beyond DFT", "what_changes": "the material", "about": "These values are gathered from the members' own records, and the series may have further members that aren't given here. A pair of members is compared in the methods that have both. The methods disagree on it if two put it in opposite orders, each by more than any stated margin, and it's otherwise too close to tell if one is within that margin. Signs are counted likewise. A percentage is null where the mean size is within the margin. Agreement between methods doesn't show that they're right.", "quantities": [{"quantity": "adsorption energy, in eV", "methods_and_checks": ["Plane-wave PAW DFT, with one adsorbate in a periodic slab's cell. A learned potential proposed the poses, r²SCAN+rVV10 relaxed the best, and the other functionals took its lowest structure, which they relaxed again on metals and left as it was elsewhere, so another form may be lower in them. Each value is for the lowest structure found in which the adsorbate stays whole, counted from the clean slab and the free adsorbate, and is negative for binding. A member that reacted in every start, or in effect in its lowest structure, is missing. Reactions weren't searched for and no barrier was calculated, so a member with no remark on a lower product may be only metastable too. Members can also differ in their cell, as each one's coverage shows, and unlike surfaces in their slab's thickness and in how fully they're ended. The methods beyond DFT are single points on r²SCAN+rVV10's structures. The RPA takes the whole slab and PBEsol's orbitals, and rSE adds renormalised single excitations. A CCSD(T)-corrected value is RPA+rSE's on the slab, or failing that r²SCAN+rVV10's, plus CCSD(T)'s difference from it on a capped cluster."], "members": [{"member": "a free sheet of graphene", "note": "0.8 per nm²; no bond to the surface; in RPA its class passed our check against measurements", "RPA": -0.09, "r²SCAN+rVV10": -0.13, "rev-vdW-DF2": -0.12, "RPBE-D3": -0.13}, {"member": "a free monolayer of MoS₂", "note": "0.7 per nm²; no bond to the surface; in r²SCAN+rVV10 its class is unchecked against measurements; in RPA+rSE its class is unchecked against measurements", "RPA+rSE": -0.09, "RPA": -0.07, "r²SCAN+rVV10": -0.1, "rev-vdW-DF2": -0.1, "RPBE-D3": -0.13, "HSE06-D3": -0.16, "ωB97M-V": -0.12}], "agreement": {"margin": 0.05, "all methods": {"on_each_member's_sign": {"agree": 2, "disagree": 0}, "on_each_pair's_order": {"agree": 0, "disagree": 0, "too_close_to_tell": 1}}, "r²SCAN+rVV10 against RPA": {"on_each_member's_sign": {"agree": 2, "disagree": 0}, "on_each_pair's_order": {"agree": 0, "disagree": 0, "too_close_to_tell": 1}, "mean_difference": -0.035, "mean_absolute_difference_as_percent_of_the_mean_size": 43.8, "mean_absolute_difference_in_changes_between_members_as_percent_of_their_mean_size": null}, "rev-vdW-DF2 against RPA": {"on_each_member's_sign": {"agree": 2, "disagree": 0}, "on_each_pair's_order": {"agree": 0, "disagree": 0, "too_close_to_tell": 1}, "mean_difference": -0.03, "mean_absolute_difference_as_percent_of_the_mean_size": 37.5, "mean_absolute_difference_in_changes_between_members_as_percent_of_their_mean_size": null}, "RPBE-D3 against RPA": {"on_each_member's_sign": {"agree": 2, "disagree": 0}, "on_each_pair's_order": {"agree": 0, "disagree": 0, "too_close_to_tell": 1}, "mean_difference": -0.05, "mean_absolute_difference_as_percent_of_the_mean_size": 62.5, "mean_absolute_difference_in_changes_between_members_as_percent_of_their_mean_size": null}}}]}